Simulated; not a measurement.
{"formula": "Ba4Nd2Cu2O9", "space_group": "P-4n2", "property": "magnetic ground state among collinear orders", "method": {"name": "r²SCAN", "program": "our DFT code", "known_error": "On insulators without a U in our tests, it told rightly whether a magnet has a net moment or is an antiferromagnet in 124 of 135, missed measured ordered moments by 0.4 μB on average, and gave an order to 9 of 22 that really have none. Its competing phases and elements may have used any of our builds. Put on one zero, their energies agreed within 0.13 meV per atom in nine of ten, but about one magnetic run in fifty ended in another state."}, "notes": ["The moments are spins alone, and a site's is that within a sphere whose radius is about 0.4 of its atom's shortest bond.", "A label such as O4 counts that element's sites, in the structure's order.", "Nd is calculated as trivalent, with its 4f electrons held in the core, so their moment and levels are left out. Its PAW file is pslibrary's, regenerated with an added f projector that was set by agreement with VASP."], "caution": "Some of these results are doubtful; see the notes after them.", "values": {"magnetic_order_without_4f_moments": "antiferromagnetic", "kind_of_order_is_decided_in_this_method": true, "net_moment_without_4f_moments_μB_per_formula_unit": 0.0, "site_moments_without_4f_moments_μB": {"Cu": [0.51, -0.51], "O4": [0.08, -0.08]}, "list_of_orders": [{"order": "the ground state's order (spins opposed in all of the Cu–Cu pairs at 3.40 Å, all at 3.88 Å and half at 7.24 Å)", "energy_meV_per_magnetic_atom": -109}, {"order": "spins opposed in none of the Cu–Cu pairs at 3.40 Å, all at 3.88 Å and half at 7.24 Å", "energy_meV_per_magnetic_atom": -108}, {"order": "no moments", "energy_meV_per_magnetic_atom": 0}, {"order": "spins opposed in none of the Cu–Cu pairs at 3.40 Å, none at 3.88 Å and all at 7.24 Å (0.2 μB on Cu)", "energy_meV_per_magnetic_atom": 7.6}]}, "structure": {"cell": {"a": 11.981, "c": 3.869}, "sites": [["Ba", "8i", 0.1126, 0.1706, 0.7572], ["Nd", "4f", 0.3892, 0.1108, 0.25], ["Cu", "4f", 0.1012, 0.3988, 0.25], ["O", "2a", 0, 0, 0], ["O", "4f", 0.2539, 0.2461, 0.25], ["O", "4g", 0.4065, 0.9065, 0.25], ["O", "8i", 0.0231, 0.7107, 0.2505]], "relaxed_in": "r²SCAN", "starting_structure": "a measured one from the Crystallography Open Database"}, "ground_state": {"method": "r²SCAN", "program": "our DFT code", "energy_above_hull_meV_per_atom": 0}, "notes_on_the_results": {"notes": ["By their coarse meshes of k-points, the list's energies can be several meV off.", "Spins are opposed in all of the Cu–Cu pairs at 3.43 Å and in all at 3.87 Å. The pairs that O bridges at over 140° are Cu–O–Cu at 3.87 Å (172°), all opposed.", "This is the lowest state found from 12 collinear starts. The list's distances and energies, per Cu, are from rougher runs with fewer k-points, on the structure relaxed from parallel spins. With the two compared states relaxed and with the full k-points, this state lies 99 meV per Cu below the state without moments. In the list, the states at 0 and +7.6 are metals.", "Without a U, the gap in r²SCAN of a compound with moments on an open d shell can be several times too narrow."]}}